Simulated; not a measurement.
{"formula": "Nb4Zn2C", "space_group": "Fd-3m", "property": "relaxed structure and formation energy", "method": {"name": "r²SCAN", "program": "dft", "known_error": "On alloys and other crystals with few anions or none in our tests, it missed measured formation enthalpies by 0.05 eV per atom and volumes by 1.5% on average. Its competing phases and elements may have used one too. Put on one zero, their energies agreed within 0.13 meV per atom in nine of ten, but about one magnetic run in fifty ended in another state."}, "notes": ["A learned potential took the relaxation's first steps, and DFT finished it. No distortion of lower symmetry was looked for, except any that an order of spins or orbitals brings, so the crystal may be unstable against one.", "The hull is built from a list of measured and predicted phases of these elements, in the same method. Most of those were relaxed by a learned potential and then loosely by DFT, which in a few left the potential's cell as it was.", "In our tests the cohesive energies of 22 transition metals missed by 0.4 eV per atom on average, and a compound carries its elements' errors in proportion.", "The states at the Fermi level are averaged over about 0.1 eV.", "A label such as Nb1 counts that element's sites, in the structure's order.", "The formation energy is relative to bcc Nb, hcp Zn and graphite.", "Our list of phases has no other structure of this formula, so none was compared."], "structure": {"origin_choice": 2, "cell": {"a": 11.873}, "sites": [["Nb", "16c", 0, 0, 0], ["Nb", "48f", 0.4352, 0.125, 0.125], ["Zn", "32e", 0.2141, 0.2141, 0.2141], ["C", "16d", 0.5, 0.5, 0.5]], "relaxed_in": "r²SCAN", "before_relaxation": {"source": "a calculated one from the Materials Project", "space_group": "Fd-3m", "origin_choice": 2, "cell": {"a": 11.95}, "sites": [["Nb", "16c", 0, 0, 0], ["Nb", "48f", 0.4352, 0.125, 0.125], ["Zn", "32e", 0.2143, 0.2143, 0.2143], ["C", "16d", 0.5, 0.5, 0.5]]}}, "values": {"formation_energy_eV_per_atom": -0.287, "energy_above_hull_meV_per_atom": 74, "cohesive_energy_eV_per_atom": 5.47, "band_gap_eV": 0.0, "states_at_fermi_level_per_eV_per_atom": 0.55, "unenhanced_sommerfeld_coefficient_mJ_per_K2_per_mol_of_atoms": 1.29, "density_g_per_cm3": 8.17, "volume_Å3_per_atom": 14.94, "magnetic_order": "none", "dimensions_of_bonding": 3, "is_polar": false, "nearest_neighbours_Å": {"Nb–C": 2.24, "Nb–Zn": 2.61}, "neighbours": {"Nb1": "6 Zn at 2.61 Å and 6 Nb at 3.04 Å [icosahedron]", "Nb2": "2 C at 2.24 Å (140° apart), 4 Zn (2 at 2.72 and 2 at 3.02 Å) and 10 Nb (2 at 3.04, 4 at 3.14 and 4 at 3.19 Å)", "Zn": "9 Nb (3 at 2.61, 3 at 2.72 and 3 at 3.02 Å) and 3 Zn at 2.99 Å", "C": "6 Nb at 2.24 Å [CNb₆ octahedron]"}, "lowest_mixture_of_other_formulas": [{"formula": "Nb6Zn7", "space_group": "R-3m", "share_of_atoms": 0.531, "formation_energy_eV_per_atom": -0.204, "structure_is_from": "the Materials Project"}, {"formula": "Nb2C", "space_group": "Pnma", "share_of_atoms": 0.429, "formation_energy_eV_per_atom": -0.591, "structure_is_from": "the Materials Project"}, {"formula": "Nb", "share_of_atoms": 0.041}], "energy_above_that_mixture_meV_per_atom": 74}, "notes_on_the_results": {"notes": ["The relaxed crystal is itself among the listed phases, one from the Materials Project, and the Materials Project or the COD lists a sample in its space group.", "No lower state came from starting with parallel or opposed spins."]}, "run_times": {"relaxation_and_ground_state": ["The learned potential PET-MAD, first guess at the structure, which DFT may not use (28 atoms): 12 s on 4 vCPUs (Intel Xeon).", "r²SCAN single point, 3 runs (28 atoms): from 15 s (5×5×5 k-mesh, light settings) to 21 s (3×3×3 k-mesh, spin-polarised) on 4 vCPUs (AMD EPYC), summing to 51 s.", "r²SCAN single point, 7 runs: from 9 s (28 atoms, 6×6×6 k-mesh) to 81 s (56 atoms, 54 k-points, spin-polarised, light settings) on 16 vCPUs (AMD EPYC), summing to 3.5 min.", "r²SCAN relaxation (28 atoms, 5×5×5 k-mesh, 4 steps): 12 s on 16 vCPUs (AMD EPYC).", "r²SCAN single point with band energies (28 atoms, 5×5×5 k-mesh, bands at 29 k-points): 18 s on 16 vCPUs (AMD EPYC).", "Together these used 68 vCPU-minutes."]}}